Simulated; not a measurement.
{"property": "adsorption energy", "adsorbate": "tBuCOOH", "adsorbate_name": "pivalic acid", "adsorbate_formula": "C5H10O2", "surface": "α-cristobalite SiO₂(101) with 4.9 single silanols per nm²", "series": ["Adsorption of the carboxylic acids, RCOOH, on α-cristobalite SiO₂(101) with 4.9 single silanols per nm², changing the group R", "Adsorption of tBuCOOH on hydroxylated crystalline oxides, changing the oxide", "Adsorption of tBuCOOH on the metals, nitrides and oxides that meet in selective deposition, changing the surface"], "definition": "The energy of the slab with one adsorbate, less those of the relaxed clean slab and the free adsorbate, so that a negative one means binding. It has no zero-point, thermal or spin–orbit term.", "method": "Plane-wave PAW DFT, with a dipole correction and Gaussian smearing of 0.01 eV, extrapolated to none. r²SCAN+rVV10 relaxed the slabs at a cutoff of 570 eV with the Γ point. rev-vdW-DF2, RPBE-D3, HSE06-D3 and ωB97M-V are self-consistent single points on those structures, at 510 eV (570 for ωB97M-V). D3 is the dftd3 library's, with zero damping for RPBE and Becke–Johnson damping for HSE06. The free adsorbate is in a box, at Γ, relaxed from a conformer that the learned potential OrbMol chose. The DFT code's cutoffs are the middle of a smooth edge, and its single points have its search for lower electronic states. The slab's runs have no spin, and that with the adsorbate was tested for a magnetic state.", "slab": "The slab was cut from the bulk crystal, with two sheets of tetrahedra. Its lowest layers are held at the bulk's places, and their cut bonds are capped with H. Its top was annealed with the learned potential PET-MAD-S 1.6, and r²SCAN+rVV10 then chose among several forms. Its cell has 64 O, 32 Si and 16 H, and one adsorbate on one side, which is 0.61 per nm².", "search": "The learned potential PET-MAD with D3 and another learned potential proposed poses from 240 starts and 48 further moves. DFT took a few steps in 10 trials, and went on to relax 4. The search was for the whole molecule, and didn't look for its reactions, whose products may lie much lower. Starts were put in contact, so a barrier may lie between the gas and a structure here.", "known_errors": "Against 14 measured energies of small molecules on hydroxylated silica, r²SCAN+rVV10 failed our check. It missed them by 0.51 eV on average (95% of their mean), mostly binding too strongly, and changes between like cases by 0.30 eV (326%). The other methods' errors in the energies were 83% in rev-vdW-DF2, 78% in RPBE-D3, 101% in HSE06-D3 and 93% in ωB97M-V. All but one of those cases set a powder against the best site of a small patch of glass, which has deep hollows and strained Si. They leave out additions across a Si–O bond, by a rule made after the first results. On quartz, the one crystal, r²SCAN+rVV10's error was 5%. In 76 adsorptions of molecules on silicon and, less often, its oxide and nitride, mostly weak ones, the mean differences from our values corrected to CCSD(T) were 8% (0.05 eV) for r²SCAN+rVV10, 10% for rev-vdW-DF2, 12% for ωB97M-V, 15% for RPBE-D3 and 17% for HSE06-D3. In 70 random cases, two searches that were at least as thorough as this one differed by over 0.05 eV in five (by up to 1.2 eV, or about 50%), and in a sixth only one of them found a minimum with the molecule whole. So a lower structure is missed in a few per cent or more. In 25 cases, 1.3 to 2 times the area moved the energy by 0.02 eV on average (1%), and 0.19 at most. In 27 cases on nine crystalline faces, a slab half as thick again moved it by 0.01 eV on average (1%) and 0.08 at most, but on rutile TiO₂(110) the thickness moved it by up to 0.3 eV (12%).", "adsorption_energy_eV": {"r²SCAN+rVV10": -1.06, "rev-vdW-DF2": -0.98, "RPBE-D3": -0.88, "HSE06-D3": -1.08, "ωB97M-V": -1.02}, "agreement": "The 5 functionals agree on the sign. They span 0.20 eV, or 19% of r²SCAN+rVV10's value.", "log10_of_the_desorption_rate_per_s": {"about": "Only an estimate, which takes the binding energy for the barrier. Its prefactor of 1e16 per second is assumed, and could be off by two or three powers of ten. Each 0.1 eV of error in the energy is about another, and r²SCAN+rVV10 mostly binds too strongly, so the true rate is probably higher, and may lie outside the range. A reaction may come first.", "150 °C": {"r²SCAN+rVV10": 3, "range_over_the_functionals": [3, 6]}, "300 °C": {"r²SCAN+rVV10": 7, "range_over_the_functionals": [7, 8]}}, "in_r²SCAN+rVV10": {"geometry": {"about": "A bond here is a distance within 0.4 Å of the sum of two covalent radii, or 0.3 Å with H.", "binding": "No atom of it is within bonding distance of the surface. It donates 1 hydrogen bond and accepts 2 hydrogen bonds.", "hydrogen_bonds_ang": [{"surface O–H···O": 1.68}, {"adsorbate O–H···O": 1.69}, {"surface O–H···O": 1.84}], "height_of_its_lowest_O_over_the_outermost_O_ang": 1.16, "its_most_changed_bonds_free_and_adsorbed_ang": {"C–O": [[1.357, 1.314], [1.205, 1.23]], "O–H": [[0.968, 0.993]]}, "largest_move_in_the_slab_but_for_H_ang": {"O": 0.41}, "shortest_distance_to_its_periodic_images_ang": 8.3}, "parts_of_the_energy_eV": {"straining_the_slab": 0.28, "straining_the_adsorbate": 0.09, "joining_the_two_in_those_shapes": -1.43}, "rVV10's_term_within_the_whole_eV": -0.27, "bader_charges_e": {"net_on_the_adsorbate's_atoms": 0.02, "at_its_closest_bonds_before_and_after": {"adsorbate H (which had bonds to 1 O)": [0.59, 0.66], "surface O (which had bonds to 1 H and 1 Si)": [-1.46, -1.45], "surface H (which had bonds to 1 O)": [0.62, 0.65], "adsorbate O (which had bonds to 1 C)": [-1.23, -1.27]}}, "dipole_of_the_free_adsorbate_debye": 1.76, "shift_of_the_vacuum_level_on_adsorption_eV": -0.32, "other_relaxed_structures": [{"binding": "No atom of it is within bonding distance of the surface. It accepts 2 hydrogen bonds.", "energy_from_the_same_zero_eV": -0.89}], "structure": {"about": "In Å, from the slab's nearest atom, with z along the outward normal.", "cell_ang": [[12.857, 0.0, 0.0], [-2.052, 12.692, 0.0], [0.0, 0.0, 29.0]], "adsorbate": ["C -0.22 -2.97 3.47", "C -0.50 -2.07 2.26", "C -0.96 -0.69 2.71", "C -1.58 -2.73 1.37", "C 0.75 -1.95 1.41", "O 1.11 -0.90 0.88", "O 1.41 -3.08 1.25", "H 0.56 -2.54 4.10", "H 0.08 -3.97 3.17", "H -1.13 -3.04 4.07", "H -1.84 -0.80 3.35", "H -0.19 -0.17 3.28", "H -1.24 -0.06 1.86", "H -1.27 -3.72 1.05", "H -2.50 -2.81 1.95", "H -1.79 -2.12 0.49", "H 2.16 -2.95 0.61"], "nearest_atoms_of_the_slab": ["H 0.00 0.00 0.00", "O 3.37 -2.99 -0.57", "H 2.52 -0.01 0.11", "H 4.28 -2.78 -0.30", "O -0.56 0.41 -0.70", "O -0.93 -4.16 -1.63", "O 3.21 0.61 -0.18", "O -2.52 -5.88 -0.29", "Si 3.15 -3.59 -2.08", "O 1.59 -3.92 -2.29", "O 0.20 -1.77 -2.09", "O -2.14 -0.83 -2.48", "Si -2.19 -5.16 -1.72", "Si -0.63 -0.38 -2.12", "H -2.21 -6.78 -0.18", "H -0.55 2.68 -0.24", "O -4.62 -0.99 -1.62", "Si 0.12 -3.32 -2.55", "O -3.51 -4.30 -2.07"]}}, "orbital_levels_from_the_vacuum_eV": {"about": "A thin slab's edges differ from a thick crystal's, and may be those of either face. An empty level within 1.2 eV of the vacuum is left out.", "r²SCAN+rVV10": {"clean_slab_over_the_whole_zone": {"highest_filled": -8.31, "lowest_empty": -1.59}, "free_adsorbate": {"highest_filled": -6.61}, "with_the_adsorbate_on_the_mesh": {"highest_filled": -7.37, "lowest_empty": -1.36, "shares_of_those_on_the_adsorbate": [0.9, 0.93]}}, "HSE06": {"clean_slab_over_the_whole_zone": {"highest_filled": -9.17, "lowest_empty": -1.4}, "free_adsorbate": {"highest_filled": -7.54}, "with_the_adsorbate_on_the_mesh": {"highest_filled": -8.25, "shares_of_those_on_the_adsorbate": [0.91]}}}, "runs_below": "They are those on the slab with its adsorbate, and any that ran out of memory. The references' had like inputs, and are left out with their warnings. The first steps were stopped after six on purpose, which the DFT code can call a failure.", "run_times": ["relaxations with a learned potential, and not DFT (129 atoms): 44 s on one shared H100.", "search for poses with the learned potential PET-MAD-S 1.6.0 and D3 (129 atoms): 2,299 s on 16 vCPUs (AMD EPYC).", "r²SCAN+rVV10 first steps from several poses in the DFT code, 3 runs (129 atoms): 163 to 376 s each on 8 vCPUs (AMD EPYC).", "r²SCAN+rVV10 relaxation, 4 runs (129 atoms): 40 to 353 s each on 8 vCPUs (AMD EPYC).", "r²SCAN+rVV10 single point, 3 runs (129 atoms): 130 to 250 s each on 8 vCPUs (AMD EPYC).", "rev-vdW-DF2 and RPBE single points (129 atoms): 53 s on 8 vCPUs (AMD EPYC).", "HSE06 single point (129 atoms): 12 s on one H200.", "ωB97M-V single point (129 atoms): 22 s on one H200."]}